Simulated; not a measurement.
{"formula": "Zr4Rh2N", "space_group": "Fd-3m", "property": "Raman spectrum", "method": {"name": "harmonic modes at Γ, from force constants by perturbation theory in r²SCAN", "program": "The DFT code, with our own scripts for the modes and their symmetries", "known_error": "In our tests on 8 metals, half of 23 measured Raman lines were met within 2.1%, but three were 13 to 15% off."}, "notes": ["The lines' areas aren't calculated.", "The k-points can move a metal's low modes far: in our tests a denser mesh raised one by half in one metal, and made a large imaginary one real in another."], "caution": "Some of these results are doubtful; see the notes after them.", "structure": {"origin_choice": 2, "cell": {"a": 12.393}, "sites": [["Zr", "16c", 0, 0, 0], ["Zr", "48f", 0.4421, 0.125, 0.125], ["Rh", "32e", 0.2163, 0.2163, 0.2163], ["N", "16d", 0.5, 0.5, 0.5]], "relaxed_in": "r²SCAN", "starting_structure": "a calculated one from the Materials Project"}, "values": {"lines_allowed_by_symmetry": 9, "strongest_line_cm-1": null, "strongest_line_percent_of_area": null, "strongest_line_efficiency_1e-9_per_cm_per_sr": null, "total_efficiency_1e-9_per_cm_per_sr": null, "lines": [{"frequency_cm-1": 114, "symmetry": "T2g", "kinetic_energy_and_motion": "Rh 91%"}, {"frequency_cm-1": 120, "symmetry": "Eg", "kinetic_energy_and_motion": "Rh 100%"}, {"frequency_cm-1": 126, "symmetry": "T2g", "kinetic_energy_and_motion": "Rh 92%"}, {"frequency_cm-1": 135, "symmetry": "A1g", "kinetic_energy_and_motion": "Rh 99%"}, {"frequency_cm-1": 143, "symmetry": "Eg", "kinetic_energy_and_motion": "Zr 100%"}, {"frequency_cm-1": 152, "symmetry": "T2g", "kinetic_energy_and_motion": "Zr 85%"}, {"frequency_cm-1": 225, "symmetry": "T2g", "kinetic_energy_and_motion": "Zr 99%"}, {"frequency_cm-1": 235, "symmetry": "A1g", "kinetic_energy_and_motion": "Zr 99%"}, {"frequency_cm-1": 250, "symmetry": "T2g", "kinetic_energy_and_motion": "Zr 99%"}], "optical_modes_by_where_symmetry_allows_them": {"Raman": "2A1g + 2Eg + 5T2g", "infrared": "8T1u", "neither Raman nor infrared": "4A2u + 4Eu + 3T1g + 5T2u"}}, "ground_state": {"method": "r²SCAN", "program": "dft", "energy_above_hull_meV_per_atom": 0, "magnetic_order": "none"}, "notes_on_the_results": {"notes": ["In r²SCAN the crystal has no gap, so any laser would be in resonance.", "The lowest frequency is too near zero to tell whether the crystal would distort, since for such a vibration a real one under 41 cm⁻¹ can't be told from an imaginary one.", "An imaginary mode, T1u at 33i cm⁻¹, isn't Raman-active, and so isn't among the lines.", "Its harmonic spectrum, by frozen waves, has a mode of 27i cm⁻¹ at Γ, so the crystal may distort at 0 K, and all of this is for the undistorted structure."]}, "run_times": {"this_property": ["r²SCAN DFPT Γ-point phonons with their ground state (28 atoms, 6×6×6 k-mesh): 65 min on 16 vCPUs (AMD EPYC)."]}}